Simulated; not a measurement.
{"defect": "a vacancy of O", "passivant": "F", "place": "0.5 Å into the monoclinic HfO₂ from interface 2, monoclinic HfO₂(001) over amorphous SiO₂", "stack": "monoclinic HfO₂(001) on amorphous SiO₂", "series": ["the passivants of one O vacancy (at O212, a vacancy of O) in a stack of monoclinic HfO₂(001) on amorphous SiO₂, by the passivant"], "model": "The clean cell has 267 atoms and is 11.5 × 11.6 Å in the plane. It repeats 13 Å of monoclinic HfO₂ and 14 Å of amorphous SiO₂, with no vacuum. The periodic stack has 13 Å of monoclinic HfO₂(001), at its own lattice, and 14 Å of amorphous SiO₂, with two abrupt interfaces and no hydrogen. The glass was melted and quenched between the crystal's faces, with springs to keep the crystal whole, on the learned potential NEP89, and then annealed on the learned potential PET-MAD, while a restraint kept the layers from polarising along the normal. This one was chosen from 8 that r²SCAN relaxed, by their energies, gaps, built-in fields and odd coordinations. r²SCAN aged it by keeping whichever of 377 local disturbances lowered it, and relaxed its atoms and its period. It is one model of many possible local structures.", "method": "Plane-wave PAW DFT in our DFT code, with waves that fade out about a cutoff of 510 eV and end at 561, the one k-point (¼, ¼, ¼) and 0.01 eV of Gaussian smearing. The meta-GGA r²SCAN and the screened hybrid HSE06 each relaxed all the atoms, at a fixed lattice. The learned potential PET-MAD, which knows no charge, relaxed 44 starts of the bare defect and 46 with the passivant, and proposed their forms. Rough neutral single points, and then the relaxed states' orbitals, suggested which charges could be stable with the Fermi level between about -0.6 and 6.9 eV on HSE06's scale below. No charge past ±4 was tried, nor past ±2 in a cell that differs from the clean one only by an O atom or an added H. r²SCAN relaxed the likeliest forms, and any that were built by rule, with the charge +2, +1, 0, −1 or −2 when bare and +1, 0, −1, −2 or −3 with the passivant. In each charge that the bare defect or the passivated one held, it also relaxed any new form among the lowest two that another learned potential found from those forms and 32 or more distortions. For the bare and the passivated defect that search had two rounds, whose starts and forms are counted together, repeats included. The second had more and other distortions, and handed up to twice as many forms to r²SCAN. HSE06 relaxed the lowest of them, and further starts. Each charge's lowest state was then solved again with a free spin and a search for lower electronic states. A charge counts only if it stays at the defect, and its periodic images are removed by this study's own solution of Komsa and Pasquarello's model for layered dielectrics. The single points are only of the charges that HSE06 holds. So small a cell can't show a shallow level. A layer's band edges are calculated apart, in the same functional on a k-mesh, and lined up by the potential at its inner atoms. They are the bulk material's, and lack a thin layer's confinement, though a monolayer's are those of the lone sheet. A crystal's have r²SCAN's shift from spin–orbit coupling, which nothing else has, and a glass's lie in the tails of its bands. No energy has vibrations or temperature.", "known_errors": "Against 10 measured activation energies of H₂'s reaction with dangling bonds and of the H's loss, with zero-point terms, HSE06 was 0.35 eV off on average (16% of their size). That missed our marks, but beat predicting no change between like cases. The others' mean misses were: HISS 0.36 eV (17%), r²SCAN 0.39 eV (18%). At the Si and Ge of a channel, its barriers counted from H₂ in the gas were on average 0.33 eV too low (21%), and its energies to free an H atom 0.48 eV too high (18%). Some of the measured barriers count from H₂ dissolved in the oxide, which could move that first error by 0.1 eV (6%) either way. Those are all in Si, SiGe, SiC or SiO₂, and no other material's, passivant's or step's energy was checked. r²SCAN's anharmonic X–H stretches were on average 2.6% from 12 measured ones, some of them on free surfaces. That failed our check, as it did no better between like cases than predicting no change. Against 10 measured levels of dangling bonds at Si and SiC under SiO₂, HSE06 was 0.58 eV off on average (28% of the gap). That failed our check, as it did no better between like cases than predicting no change. On Si its +1/0 levels were on average 0.31 eV too low (28%), and its 0/−1 levels 0.13 eV too high (12%). On SiC those of a C adatom over a second-layer C, which may not be the measured centre, were 2.01 eV too high (62%). Against 46 measured levels of main-group defects in bulk crystals, placed in the middle of such stacks' channels, HSE06 gave a value for 43, and was 0.13 eV off on average (7% of the gap). That missed our marks, but beat predicting no change between like cases. Against 24 measured levels of transition metals placed likewise, HSE06 was 0.18 eV off on average (13% of the gap). That passed our check. Against 9 measured levels in insulators, which are less surely assigned, HSE06 gave a value for 7, and was 0.54 eV off on average (8% of the insulator's calculated gap), mostly too low. That missed our marks, but beat predicting no change between like cases. Against 36 measured valence offsets at insulators, HSE06 was 0.73 eV off on average (36% of their size), mostly too low. That missed our marks, but beat predicting no change between like cases. HSE06's isotropic hyperfine couplings were a median of 22% from 9 measured ones. That missed our marks, but beat predicting no change between like cases. This stack's HSE06 barrier for holes from monoclinic HfO₂ into amorphous SiO₂, as a mean over its interfaces, is 0.44 eV (43%) under the median of 2 laboratories' measurements. A 4×4 k-mesh moved r²SCAN's formation energies of seven defects by up to 0.03 eV (about 1%) in a stack on Si that is 12 Å wide, and a Si vacancy's by 0.18 eV (about 5%) in one of 11 Å. The search for forms had one round unless the method says two, and it can miss a lower one, above all in a glass. After one round, a harder search put some charge over 0.1 eV lower in r²SCAN in 18 of 70 random defects, by 0.55 eV on average (19% of those formation energies) and up to 1.3. After two, a third round did so in 8 of 50 others, by 0.47 eV on average (23% of those formation energies) and up to 1.0. A state with fewer than two unpaired electrons had our DFT code's light search for lower electronic states, and its standard one lowered none of 180 such states. In 139 defects, VASP's r²SCAN levels on the same structures differed by 0.02 eV on average (0.8% of the first layer's HSE06 gap). In 73 cases drawn at random, a wider search from another seed found a passivated form over 0.1 eV lower in r²SCAN for 21, by up to 3.44 eV (74% of its binding energy). In 69 cases, VASP's r²SCAN binding energy on the same structures differed by 0.03 eV on average (0.5%).", "notes": ["The lone interstitial: In HSE06's charge −1 it brings the new bond Si167–F268. Charge +1 is lower in part of the gap, with holes in a new bond between two of the stack's anions beside the F.", "At a level outside the gap of monoclinic HfO₂, one of the two charges would in time give its carrier to those bands. It stays at the defect here, since this thin cell's gap is wider or its own atoms hold it.", "Bare: In HSE06 these atoms have left their sites in the clean stack, by up to 2.5 Å: in charge +2 and +1, Si187. The energies and levels of such a charge include that rearrangement.", "With the passivant: In HSE06 these atoms have left their sites in the clean stack, by up to 2.5 Å: in charge −1, −2 and −3, Si159 and O239. The energies and levels of such a charge include that rearrangement."], "conventions": "Edges, levels and orbitals count from each functional's own valence edge of monoclinic HfO₂, where that layer comes nearest to the bare defect, though a lone interstitial inside that layer counts from the edge at its own place. A built-in field makes that edge vary with depth, which moves any energy that changes the charge. A binding energy is what it takes to remove the passivant, and a reaction energy is negative where passivation gives energy off. An energy at an edge or at mid-gap has the Fermi level there in monoclinic HfO₂, and each defect in its lowest held charge. Atoms keep their numbers in the clean stack, added ones follow those, and z runs across the layers. Each near atom is at its periodic image nearest the defect, so a bond may cross the cell's edge. An IAO charge is an atom's charge in our DFT code's intrinsic atomic orbitals.", "band_edges_eV": {"HSE06": {"monoclinic HfO₂": {"valence": 0.0, "conduction": 5.68}, "amorphous SiO₂": {"valence": -0.61, "conduction": 6.86}}, "HISS": {"monoclinic HfO₂": {"valence": 0.0, "conduction": 6.51}, "amorphous SiO₂": {"valence": -0.67, "conduction": 7.87}}, "TASK": {"monoclinic HfO₂": {"valence": 0.0, "conduction": 5.51}, "amorphous SiO₂": {"valence": -0.54, "conduction": 7.95}}, "r²SCAN": {"monoclinic HfO₂": {"valence": 0.0, "conduction": 4.58}, "amorphous SiO₂": {"valence": -0.5, "conduction": 5.86}}, "G₀W₀ from HSE06, in the bulk crystal, on HSE06's scale, with no like correction to the defect's levels": {"known_error": "G₀W₀'s edges aren't shown to be better than the hybrids'. It has no vertex terms or vibrations, its gap of Si is 1.41 eV, or 26% over the 1.12 measured at room temperature, and a start from r²SCAN made seven crystals' gaps 6 to 15% narrower.", "monoclinic HfO₂": {"valence": -0.84, "conduction": 5.76}}}, "binding_energy_eV": {"against a free F atom": {"with both in charge +1": {"HSE06": 6.31, "HISS": 6.54, "r²SCAN": 6.61}, "with both in charge 0": {"HSE06": 5.55, "HISS": 5.81, "r²SCAN": 6.0}, "with both in charge −1": {"HSE06": 6.95, "HISS": 7.18, "r²SCAN": 7.32}, "with both in charge −2": {"HSE06": 7.34, "HISS": 7.65, "r²SCAN": 7.77}, "at the valence edge": {"HSE06": 3.11, "HISS": 2.76, "r²SCAN": 4.11}, "at mid-gap": {"HSE06": 5.95, "HISS": 6.01, "r²SCAN": 6.4}, "at the conduction edge": {"HSE06": 7.28, "HISS": 7.65, "r²SCAN": 7.39}}, "against interstitial F, as found at one place 4.7 Å into the amorphous SiO₂": {"at the valence edge, with that as the fluoride ion": {"HSE06": 3.75, "r²SCAN": 3.66}, "at mid-gap, with that as the fluoride ion": {"HSE06": 3.75, "r²SCAN": 3.66}, "at the conduction edge, with that as the fluoride ion": {"HSE06": 2.24, "r²SCAN": 2.36}, "at the valence edge, with that in its lowest charge, which in HSE06 is +1": {"HSE06": 2.0, "r²SCAN": 2.99}}}, "reaction_energy_at_mid-gap_eV": {"exchanging atoms with F₂ molecules": {"HSE06": -5.18, "HISS": -5.37, "r²SCAN": -5.55}, "from HF, giving off 1/2 H₂": {"HSE06": -2.27, "HISS": -2.33, "r²SCAN": -2.73}}, "effect on the gap of monoclinic HfO₂": {"bare, it has a deep level in the gap; with the passivant, it has a deep level in the gap": ["HSE06", "HISS", "TASK", "r²SCAN"]}, "lowest_held_charges_as_the_Fermi_level_rises_through_that_gap": {"bare": {"HSE06": ["+2", "+1", "0", "−1"], "HISS": ["+2", "+1", "0", "−1", "−2"], "TASK": ["+2", "+1", "0", "−1", "−2"], "r²SCAN": ["+2", "+1", "0", "−1"]}, "passivated": {"HSE06": ["+1", "−1", "−2"], "HISS": ["+1", "−1", "−2"], "TASK": ["+1", "−1", "−2"], "r²SCAN": ["+1", "−1", "−2"]}}, "charge_transition_levels_eV": {"bare": {"+2/+1": {"HSE06": 3.2, "HISS": 3.78, "TASK": 2.77, "r²SCAN": 2.5}, "+1/0": {"HSE06": 3.34, "HISS": 3.98, "TASK": 3.41, "r²SCAN": 2.58}, "0/−1": {"HSE06": 5.19, "HISS": 5.88, "TASK": 4.84, "r²SCAN": 4.37}, "−1/−2": {"HSE06": 5.74, "HISS": 6.49, "TASK": 5.47, "r²SCAN": 4.96}}, "passivated": {"+1/0, which are never the lowest together in HSE06": {"HSE06": 4.1, "HISS": 4.71, "TASK": 3.72, "r²SCAN": 3.2}, "+1/−1": {"HSE06": 3.94, "HISS": 4.61, "TASK": 3.65, "r²SCAN": 3.12}, "0/−1, which are never the lowest together in HSE06": {"HSE06": 3.78, "HISS": 4.51, "TASK": 3.59, "r²SCAN": 3.05}, "−1/−2": {"HSE06": 5.36, "HISS": 6.02, "TASK": 4.96, "r²SCAN": 4.51}, "−2/−3": {"HSE06": 6.21, "HISS": 7.03, "TASK": 5.85}}}, "agreement_of_the_functionals": {"spread_of_the_binding_energy_at_mid-gap": "0.45 eV, or 8% of HSE06's binding energy", "all_give_the_reaction_with_the_elements_one_sign": true}, "bare_at_mid-gap_in_HSE06": [{"charge": "+2", "net_spin_moment_mu_B": 0, "atoms": [{"atom": "Si187", "bonds_angstrom": {"O243": 1.575, "O216": 1.606, "O239": 1.633, "O195": 1.826}, "bond_angles_degrees": [101.5, 102.1, 108.2, 112.0, 113.0, 119.4], "iao_charge": 1.78, "iao_charge_in_the_clean_stack": 1.75}, {"atom": "Hf5", "bonds_angstrom": {"O128": 1.965, "O110": 2.007, "O112": 2.021, "O223": 2.053, "O251": 2.173}, "iao_charge": 1.61, "iao_charge_in_the_clean_stack": 1.58}, {"atom": "Hf8", "bonds_angstrom": {"O143": 1.981, "O126": 2.031, "O113": 2.103, "O102": 2.128, "O234": 2.182, "O95": 2.225}, "iao_charge": 1.58, "iao_charge_in_the_clean_stack": 1.6}, {"atom": "Hf3", "bonds_angstrom": {"O204": 1.906, "O207": 2.022, "O125": 2.055, "O234": 2.26, "O113": 2.288, "O107": 2.417}, "iao_charge": 1.64, "iao_charge_in_the_clean_stack": 1.65}, {"atom": "O243", "bonds_angstrom": {"Si187": 1.575, "Hf9": 2.162}, "bond_angles_degrees": [150.8], "iao_charge": -0.9, "iao_charge_in_the_clean_stack": -0.88}, {"atom": "O239", "bonds_angstrom": {"Si187": 1.633, "Si159": 1.641}, "bond_angles_degrees": [163.1], "iao_charge": -0.92, "iao_charge_in_the_clean_stack": -0.89}], "distances_across_the_defect_angstrom": {"Si187–Hf5": 3.97, "Hf5–Hf8": 4.42, "Si187–Hf8": 5.16}, "new_bonds_angstrom": {"Si187–O195": 1.83}, "broken_bonds_angstrom": {"Hf3–O243": 3.12, "Hf5–O239": 2.95}, "largest_move_of_a_host_atom_angstrom": {"within 5 Å": 1.55, "beyond": 0.45}, "localised_orbitals": [{"eV": 4.95, "spin": "both", "filling": 0.0, "share_on_the_near_atoms": 0.78, "largest_shares": {"Hf5": 0.43}}], "included_correction_for_periodic_images_eV": 0.25}], "passivated_in_HSE06": [{"charge": "+1", "net_spin_moment_mu_B": 0, "atoms": [{"atom": "F268", "bonds_angstrom": {"Si187": 1.716, "Hf5": 2.173}, "bond_angles_degrees": [115.8], "iao_charge": -0.49}, {"atom": "Hf5", "bonds_angstrom": {"O128": 2.005, "O112": 2.011, "O110": 2.03, "O223": 2.053, "F268": 2.173, "O251": 2.195}, "iao_charge": 1.59, "iao_charge_in_the_clean_stack": 1.58}, {"atom": "O239", "bonds_angstrom": {"Si187": 1.613, "Si159": 1.653}, "bond_angles_degrees": [148.0], "iao_charge": -0.9, "iao_charge_in_the_clean_stack": -0.89}], "new_bonds_angstrom": {"Hf5–F268": 2.17, "Si187–F268": 1.72}, "broken_bonds_angstrom": {"Hf5–O239": 3.04}, "largest_move_of_a_host_atom_angstrom": {"within 5 Å": 0.52, "beyond": 0.14}, "included_correction_for_periodic_images_eV": 0.05, "near_atoms_angstrom": {"F268": [-0.35, -0.38, -0.73], "Hf5": [-2.16, -0.31, 0.48], "Hf8": [2.14, 0.75, 0.63], "O95": [0.66, 0.25, 2.26], "Si187": [-0.21, -1.72, -1.79], "O234": [2.23, -0.66, -0.98], "O126": [0.84, 2.31, 0.89], "O128": [-1.59, -2.17, 0.94], "O251": [-2.31, 1.51, -0.75], "O112": [-1.93, 1.25, 1.73], "O243": [0.43, -2.82, -0.83], "O134": [1.23, 1.31, -2.46], "Si164": [1.93, -0.12, -2.51], "O216": [0.74, -1.19, -2.96], "O113": [2.73, -1.06, 1.58], "O239": [-1.78, -1.82, -2.14], "Hf14": [-0.17, 2.04, 2.85], "O223": [-3.72, -0.81, -0.75], "O110": [-3.49, -0.8, 1.92], "Si159": [-3.23, -1.04, -2.32]}}, {"charge": "0", "net_spin_moment_mu_B": 1, "atoms": [{"atom": "F268", "bonds_angstrom": {"Hf5": 2.057, "Hf8": 2.187}, "bond_angles_degrees": [151.6], "iao_charge": -0.49}, {"atom": "Si187", "bonds_angstrom": {"O216": 1.628, "O243": 1.64, "O239": 1.72}, "bond_angles_degrees": [107.8, 109.6, 110.6], "iao_charge": 1.35, "iao_charge_in_the_clean_stack": 1.75}], "new_bonds_angstrom": {"Hf5–F268": 2.06, "Hf8–F268": 2.19}, "largest_move_of_a_host_atom_angstrom": {"within 5 Å": 1.11, "beyond": 0.1}, "hirshfeld_spins": {"Si187": 0.61}, "hyperfine_couplings_MHz": [{"atom": "Si187", "isotope": "Si-29", "isotropic": -1311.7, "principal_values": [-1429.6, -1253.2, -1252.4]}, {"atom": "O239", "isotope": "O-17", "isotropic": -91.4, "principal_values": [-110.5, -82.4, -81.3]}, {"atom": "O216", "isotope": "O-17", "isotropic": -81.1, "principal_values": [-94.3, -75.0, -74.0]}, {"atom": "O243", "isotope": "O-17", "isotropic": -63.0, "principal_values": [-92.4, -48.9, -47.7]}], "localised_orbitals": [{"eV": 2.26, "spin": "up", "filling": 1.0, "share_on_the_near_atoms": 0.82, "largest_shares": {"Si187": 0.55, "O243": 0.11, "O195": 0.09, "O239": 0.08}}, {"eV": 5.43, "spin": "down", "filling": 0.0, "share_on_the_near_atoms": 0.76, "largest_shares": {"Si187": 0.47, "O243": 0.08, "O239": 0.08, "O195": 0.07}}], "included_correction_for_periodic_images_eV": 0.0}, {"charge": "−1", "net_spin_moment_mu_B": 0, "atoms": [{"atom": "F268", "bonds_angstrom": {"Hf5": 2.085, "Hf8": 2.253}, "bond_angles_degrees": [148.6], "iao_charge": -0.5}, {"atom": "Hf5", "bonds_angstrom": {"O128": 2.025, "O239": 2.058, "O112": 2.06, "F268": 2.085, "O110": 2.149, "O251": 2.207}, "iao_charge": 1.59, "iao_charge_in_the_clean_stack": 1.58}, {"atom": "O223", "bonds_angstrom": {"Si159": 1.585, "Hf2": 2.028}, "bond_angles_degrees": [141.1], "iao_charge": -0.87, "iao_charge_in_the_clean_stack": -0.84}, {"atom": "Hf6", "bonds_angstrom": {"O204": 1.915, "O91": 2.114, "O123": 2.123, "O115": 2.126, "O239": 2.169, "O252": 2.289, "O110": 2.352}, "iao_charge": 1.53, "iao_charge_in_the_clean_stack": 1.56}, {"atom": "Si187", "bonds_angstrom": {"O216": 1.642, "O243": 1.647}, "bond_angles_degrees": [106.8], "iao_charge": 0.94, "iao_charge_in_the_clean_stack": 1.75}, {"atom": "O239", "bonds_angstrom": {"Si159": 1.673, "Hf5": 2.058, "Hf6": 2.169}, "bond_angles_degrees": [109.4, 113.3, 136.2], "iao_charge": -0.83, "iao_charge_in_the_clean_stack": -0.89}], "new_bonds_angstrom": {"Hf2–O223": 2.03, "Hf5–F268": 2.09, "Hf6–O239": 2.17, "Hf8–F268": 2.25}, "broken_bonds_angstrom": {"Hf5–O223": 4.28, "Hf6–O223": 3.45, "Si187–O239": 3.97}, "largest_move_of_a_host_atom_angstrom": {"within 5 Å": 2.52, "beyond": 2.59}, "localised_orbitals": [{"eV": 1.41, "spin": "both", "filling": 1.0, "share_on_the_near_atoms": 0.88, "largest_shares": {"Si187": 0.57, "O243": 0.1, "O216": 0.09}}], "included_correction_for_periodic_images_eV": 0.07}, {"charge": "−2", "net_spin_moment_mu_B": 1, "atoms": [{"atom": "F268", "bonds_angstrom": {"Hf5": 2.091, "Hf8": 2.129}, "bond_angles_degrees": [157.5], "iao_charge": -0.48}, {"atom": "Si187", "bonds_angstrom": {"O216": 1.695, "O243": 1.731, "Hf5": 3.042}, "bond_angles_degrees": [93.9, 101.0, 124.0], "iao_charge": 0.58, "iao_charge_in_the_clean_stack": 1.75}, {"atom": "Hf5", "bonds_angstrom": {"O128": 2.036, "O239": 2.076, "F268": 2.091, "O112": 2.147, "O251": 2.222, "O110": 2.264, "Si187": 3.042}, "iao_charge": 1.5, "iao_charge_in_the_clean_stack": 1.58}, {"atom": "O223", "bonds_angstrom": {"Si159": 1.587, "Hf2": 2.029}, "bond_angles_degrees": [140.4], "iao_charge": -0.87, "iao_charge_in_the_clean_stack": -0.84}, {"atom": "Hf6", "bonds_angstrom": {"O204": 1.914, "O123": 2.126, "O91": 2.129, "O115": 2.133, "O239": 2.161, "O252": 2.294, "O110": 2.336}, "iao_charge": 1.53, "iao_charge_in_the_clean_stack": 1.56}, {"atom": "O239", "bonds_angstrom": {"Si159": 1.666, "Hf5": 2.076, "Hf6": 2.161}, "bond_angles_degrees": [111.2, 113.5, 134.7], "iao_charge": -0.84, "iao_charge_in_the_clean_stack": -0.89}], "new_bonds_angstrom": {"Hf2–O223": 2.03, "Hf5–F268": 2.09, "Hf6–O239": 2.16, "Hf8–F268": 2.13}, "broken_bonds_angstrom": {"Hf5–O223": 4.32, "Hf6–O223": 3.45, "Si187–O239": 3.81}, "largest_move_of_a_host_atom_angstrom": {"within 5 Å": 2.52, "beyond": 2.61}, "hirshfeld_spins": {"Si187": 0.47, "Hf5": 0.21}, "hyperfine_couplings_MHz": [{"atom": "Si187", "isotope": "Si-29", "isotropic": -128.8, "principal_values": [-261.6, -68.8, -55.9]}, {"atom": "F268", "isotope": "F-19", "isotropic": 150.6, "principal_values": [112.7, 113.5, 225.7]}, {"atom": "Hf5", "isotope": "Hf-177", "isotropic": 191.6, "principal_values": [180.1, 187.0, 207.6]}, {"atom": "O243", "isotope": "O-17", "isotropic": -11.2, "principal_values": [-26.4, -3.9, -3.4]}], "localised_orbitals": [{"eV": 1.59, "spin": "up", "filling": 1.0, "share_on_the_near_atoms": 0.86, "largest_shares": {"Si187": 0.52, "O243": 0.11, "O216": 0.1}}, {"eV": 2.18, "spin": "down", "filling": 1.0, "share_on_the_near_atoms": 0.89, "largest_shares": {"Si187": 0.57, "O243": 0.09, "O216": 0.09}}, {"eV": 4.81, "spin": "up", "filling": 1.0, "share_on_the_near_atoms": 0.84, "largest_shares": {"Si187": 0.47, "Hf5": 0.17}}], "included_correction_for_periodic_images_eV": 0.27}, {"charge": "−3", "net_spin_moment_mu_B": 0, "atoms": [{"atom": "F268", "bonds_angstrom": {"Hf8": 2.087, "Hf5": 2.11}, "bond_angles_degrees": [156.1], "iao_charge": -0.48}, {"atom": "Hf5", "bonds_angstrom": {"O128": 2.047, "O239": 2.082, "F268": 2.11, "O251": 2.206, "O112": 2.214, "O110": 2.404, "Si187": 2.87}, "iao_charge": 1.42, "iao_charge_in_the_clean_stack": 1.58}, {"atom": "O223", "bonds_angstrom": {"Si159": 1.588, "Hf2": 2.031}, "bond_angles_degrees": [140.1], "iao_charge": -0.87, "iao_charge_in_the_clean_stack": -0.84}, {"atom": "Hf6", "bonds_angstrom": {"O204": 1.908, "O115": 2.133, "O123": 2.137, "O91": 2.142, "O239": 2.156, "O110": 2.297, "O252": 2.304}, "iao_charge": 1.52, "iao_charge_in_the_clean_stack": 1.56}, {"atom": "Si187", "bonds_angstrom": {"O216": 1.748, "O243": 1.776, "Hf5": 2.87}, "bond_angles_degrees": [94.9, 96.5, 122.8], "iao_charge": 0.33, "iao_charge_in_the_clean_stack": 1.75}, {"atom": "O239", "bonds_angstrom": {"Si159": 1.662, "Hf5": 2.082, "Hf6": 2.156}, "bond_angles_degrees": [112.5, 113.6, 133.5], "iao_charge": -0.84, "iao_charge_in_the_clean_stack": -0.89}], "new_bonds_angstrom": {"Hf2–O223": 2.03, "Hf5–F268": 2.11, "Hf6–O239": 2.16, "Hf8–F268": 2.09}, "broken_bonds_angstrom": {"Hf5–O223": 4.33, "Hf6–O223": 3.45, "Si187–O239": 3.73}, "largest_move_of_a_host_atom_angstrom": {"within 5 Å": 2.5, "beyond": 2.62}, "localised_orbitals": [{"eV": 2.32, "spin": "both", "filling": 1.0, "share_on_the_near_atoms": 0.87, "largest_shares": {"Si187": 0.51, "O216": 0.1, "O243": 0.1, "Hf5": 0.08}}, {"eV": 5.6, "spin": "both", "filling": 1.0, "share_on_the_near_atoms": 0.75, "largest_shares": {"Si187": 0.41, "Hf5": 0.16, "Hf9": 0.08}}], "included_correction_for_periodic_images_eV": 0.6}], "higher_forms_with_the_passivant": {"charge +1": {"HSE06": [{"eV_higher": 0.08, "net_spin_moment_mu_B": 0, "new_bonds_angstrom": {"Hf5–F268": 2.04, "Hf8–F268": 2.21, "Si187–O195": 1.85}, "broken_bonds_angstrom": {"Hf3–O243": 3.22, "Hf5–O239": 3.06}}], "r²SCAN": [{"eV_higher": 0.95, "net_spin_moment_mu_B": 0, "new_bonds_angstrom": {"Hf5–F268": 2.17, "Hf8–F268": 2.1, "Si187–O207": 1.6, "Si187–O234": 1.76}, "broken_bonds_angstrom": {"Hf1–O258": 3.1, "Hf3–O207": 3.21, "Hf8–O234": 3.02, "Si187–O239": 3.97}}]}, "charge 0": {"r²SCAN": [{"eV_higher": 1.19, "net_spin_moment_mu_B": 1, "new_bonds_angstrom": {"Hf5–F268": 2.23, "Si187–F268": 1.7}, "broken_bonds_angstrom": {"Hf5–O239": 3.01}}, {"eV_higher": 1.48, "net_spin_moment_mu_B": 1, "new_bonds_angstrom": {"Hf2–O223": 2.04, "Hf5–F268": 2.05, "Hf6–O239": 2.17, "Hf8–F268": 2.27, "Si187–O195": 2.03}, "broken_bonds_angstrom": {"Hf5–O223": 4.27, "Hf6–O223": 3.47, "Si187–O239": 4.31}}]}, "charge −1": {"r²SCAN": [{"eV_higher": 0.16, "net_spin_moment_mu_B": 0, "new_bonds_angstrom": {"Hf5–F268": 2.08, "Hf8–F268": 2.17, "Si187–O207": 1.87}, "broken_bonds_angstrom": {"Si187–O239": 4.06}}, {"eV_higher": 0.59, "net_spin_moment_mu_B": 0, "new_bonds_angstrom": {"Hf5–F268": 2.06, "Hf8–F268": 2.15}}, {"eV_higher": 2.7, "net_spin_moment_mu_B": 0, "new_bonds_angstrom": {"Hf5–F268": 2.23, "Si187–F268": 1.69}, "broken_bonds_angstrom": {"Hf5–O239": 3.26}}]}}, "charges_tried_and_not_held_with_the_passivant": {"r²SCAN": {"−3": "an electron lay in the stack's own empty states, wholly or in part"}}, "run_times": ["r²SCAN relaxation in our DFT code, 69 runs (266 to 268 atoms): 128 to 2,858 s each on 16 vCPUs (AMD EPYC, AMD EPYC 9755, AMD EPYC 9R45, Intel Xeon, Intel Xeon 6975P-C).", "search of the defect's forms with the learned potential PET-MAD, 6 runs (266 to 268 atoms): 165 to 581 s each on 16 vCPUs (AMD EPYC, Intel Xeon).", "r²SCAN single point with a search for lower states in our DFT code, 10 runs (266 to 268 atoms): 174 to 846 s each on 32 vCPUs (AMD EPYC, Intel Xeon).", "r²SCAN rough single points on the proposed forms in our DFT code, 12 runs (266 to 268 atoms): 62 to 587 s each on 16 vCPUs (AMD EPYC, Intel Xeon, Intel Xeon 6975P-C, Intel Xeon Platinum 8488C).", "relaxations with a learned potential, and not DFT, 23 runs (266 to 268 atoms): 4 to 19 s each on one shared H100.", "HSE06 relaxation in our DFT code, 2 runs (267 to 268 atoms): 392 to 445 s each on 32 vCPUs (AMD EPYC).", "HSE06 single point with a search for lower states in our DFT code, 3 runs (266 to 267 atoms): 60 to 63 s each on one H200.", "HSE06 relaxation in our DFT code, 4 runs (266 atoms): 23 to 32 s each on one H200.", "HSE06 relaxation in our DFT code, 11 runs (266 to 268 atoms): 20 to 131 s each on one H100.", "HSE06 single point with a search for lower states in our DFT code, 11 runs (266 to 268 atoms): 58 to 101 s each on one H100.", "HISS single point with a search for lower states in our DFT code, 5 runs (266 to 267 atoms): 87 to 95 s each on one H200.", "HISS single point with a search for lower states in our DFT code, 6 runs (266 to 267 atoms): 72 to 145 s each on one H100.", "TASK single point with a search for lower states in our DFT code, 5 runs (266 atoms): 344 to 657 s each on 32 vCPUs (AMD EPYC).", "TASK single point with a search for lower states in our DFT code (267 atoms): 20 s on one H200.", "r²SCAN relaxation in our DFT code, 23 runs (267 atoms): 14 to 40 s each on one H100.", "r²SCAN single point with a search for lower states in our DFT code, 4 runs (267 atoms): 19 to 29 s each on one H100.", "TASK single point with a search for lower states in our DFT code, 5 runs (267 atoms): 19 to 37 s each on one H100."]}